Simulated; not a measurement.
{"material": "amorphous SiO₂/largely crystalline HfO₂ with an oxide layer of 50% Be and 50% Ho, at 10.9×10¹⁴ cations/cm²", "family": "thinner and thicker dipole layers between amorphous silica and largely crystalline hafnia", "design": {"dopant": "Ho", "codopant": "Be", "share": 50, "cations": 12}, "added_cations_1e14_per_cm2": {"Be": 5.44, "Ho": 5.44}, "method": "Learned potentials made this structure. NEP89 quenched the two films, and PET-MAD relaxed them, and then, with every mass set to 25 u, melted the middle of the stack at 5000 K, held it at 3200 K for 4.5 ps, cooled it to 1400 K in 9 ps and then to 100 K, and relaxed it. r²SCAN in our DFT code at 500 eV (PAW, Γ point, dipole correction) then relaxed it for up to 12 steps, towards 0.12 eV/Å. Atoms tagged 0 stayed where the potentials put them, and those tagged 2 moved as one body. The undoped stacks' and crystalline oxides' values were calculated beforehand in our DFT code, with the same PAW files. A threshold shift is the vacuum step of a blank, which is the same stack with a layer of HfO₂, less this stack's. The learned potential is poor for open 4f shells, so it melted Y in place of Ho, and only the DFT relaxation tells the two apart. There Ho is trivalent, with its 4f electrons held in the core, so their levels are left out of the gap. The blank's layer has as many cations as this one. What HSE06 adds to the blank is taken from a blank with eight. No cell was tested for whether bonds still join the silica to the hafnia.", "check_against_measurements": "At this dose the method failed its check. With La, Al and Y, mean shifts from the blank were 0.37 V off, where predicting no shift gives 0.29, though the three came out in the measured order. From the stack with no layer, which wasn't the check's zero, they were 0.20 V off. The measured values were interpolated or scaled from other doses, and the other elements and quantities are unchecked at this one. No measured shift was compared for Be. No measured shift was compared for Ho.", "limits": "There is no silicon channel, gate metal or fixed charge, and the layer was put at the interface by hand. The potentials have no explicit long-range electrostatics. PET-MAD's energies favour large dipoles more than r²SCAN's do, so it probably exaggerates differences between layers. The slab's free faces can set its gap. The melt's height is fixed by an assumed volume for each oxide, which the added thickness mostly repeats.", "note": "This is one small glass. Its step scatters from glass to glass by 0.6 to 1.2 V, depending on the layer, so only the mean of many is a prediction. A state's shares are as our DFT code divides it among the atoms, and another division would give other shares.", "caution": "Some of these results are doubtful; see the notes after them.", "zero_of_the_shifts": "The blank only adds HfO₂ to HfO₂, which should shift nothing, yet its vacuum step lies 0.41 ± 0.05 V from that of the stack with no layer, for an unknown cause. So the zero of these shifts is unsure by about that much, and those from the blank were mostly more negative than the measured ones. This layer's mean shift is negative from the blank and positive from the stack with no layer, so the calculation doesn't show which way it moves a threshold.", "threshold_shift_of_all_cells_V": {"mean": -0.375, "standard_error": 0.075, "cells": 128, "mean_from_the_stack_with_no_layer": 0.035}, "r2SCAN": {"vacuum_step_hafnia_less_silica_eV": -2.277, "slab_gap_eV": 3.887, "highest_filled_state_shares": {"O": 0.95, "Si": 0.03, "Hf": 0.0, "Be": 0.0, "Ho": 0.02}, "lowest_empty_state_shares": {"O": 0.4, "Si": 0.0, "Hf": 0.6, "Be": 0.0, "Ho": 0.0}, "threshold_shift_V": 1.04, "largest_force_left_eV_per_angstrom": 0.113, "dopants": {"Be": {"effective_coordination_number": 3.06, "oxygen_bond_angstrom": 1.57, "share_of_its_oxygens_on_Si": 0.27, "share_of_its_oxygens_on_Hf": 0.4}, "Ho": {"effective_coordination_number": 5.01, "oxygen_bond_angstrom": 2.26, "share_of_its_oxygens_on_Si": 0.36, "share_of_its_oxygens_on_Hf": 0.4}}, "Si_O_Si_bridges": 43, "oxygens_on_one_Si": 10, "O_O_bonds": 0}, "structure_from_the_learned_potentials": {"cell_angstrom": [10.5, 10.5, 29.0], "elements": "O Si O O Si Si O O O O O Si O Si O Si O O Si O O O O Si Si O Si O Si O Si O O O Si Si O O Si O O O Si O Si O Si Si Si O O O Si Si O O O Si O O O O O O O Si O O O O O O O O O Hf Hf O O O O O O O O Hf O O O O O O O Hf O O O O O O Hf Hf O O O O Hf O Hf Hf O O O Hf Hf O O O O Hf O O O Hf O Hf O O O Hf Hf Hf O Hf O Hf O Hf Hf Hf Hf O O Hf Be O Be O O Be Ho O O O Ho O Ho O Be Ho Be O Ho O O O O O Ho O Be", "tags": "100000110010011000101101101111001010101110010001001100001110001000001010212211122222122112221212211112211111122111121221112122222222221111221111111111111111111111111111111", "positions_angstrom": [[8.421, 9.345, 9.452], [5.124, 1.172, 6.056], [5.323, 3.706, 8.394], [8.865, 1.651, 5.759], [7.66, 2.62, 6.278], [10.136, 1.412, 6.729], [6.663, 0.836, 15.859], [3.82, 0.357, 10.296], [8.237, 4.099, 6.025], [4.528, 6.225, 8.4], [9.048, 7.577, 15.683], [8.641, 9.618, 7.886], [7.549, 8.554, 5.034], [1.136, 9.387, 11.736], [3.513, 2.637, 11.509], [0.167, 6.698, 8.42], [8.772, 8.165, 7.184], [3.753, 8.69, 8.861], [2.877, 9.984, 9.281], [9.89, 0.076, 7.607], [9.443, 4.048, 10.14], [3.082, 0.264, 14.43], [0.75, 8.021, 7.624], [9.65, 7.03, 11.374], [1.663, 0.622, 15.222], [2.434, 0.303, 7.92], [7.344, 8.587, 10.451], [8.086, 7.339, 11.178], [2.449, 3.773, 10.925], [3.303, 4.487, 9.766], [5.025, 7.752, 8.444], [9.002, 6.321, 5.216], [5.937, 1.869, 10.168], [10.246, 2.674, 7.758], [10.399, 1.472, 13.156], [6.013, 2.256, 8.591], [0.743, 0.369, 12.27], [3.163, 4.462, 6.997], [10.23, 2.736, 9.478], [2.232, 4.868, 12.1], [6.931, 9.687, 11.507], [3.552, 1.296, 5.676], [1.809, 5.321, 6.694], [2.389, 8.765, 12.57], [9.44, 5.14, 6.244], [1.423, 5.681, 8.247], [2.34, 0.419, 6.31], [9.303, 4.066, 11.775], [8.935, 7.883, 5.575], [7.305, 10.165, 7.161], [1.579, 9.532, 10.165], [10.294, 2.93, 12.424], [4.047, 4.688, 8.389], [1.264, 8.144, 6.075], [5.156, 1.198, 7.694], [0.493, 4.634, 5.974], [6.164, 7.95, 9.555], [4.582, 1.489, 11.15], [9.39, 1.511, 10.104], [9.471, 5.82, 7.721], [0.996, 1.225, 5.904], [10.416, 8.448, 5.171], [9.699, 5.614, 12.208], [2.024, 6.709, 5.828], [6.22, 2.295, 5.566], [6.49, 9.203, 6.113], [7.465, 2.416, 7.882], [5.609, 8.139, 6.969], [10.375, 6.948, 9.944], [2.268, 9.375, 5.787], [1.262, 2.967, 10.088], [5.518, 10.246, 5.378], [4.38, 5.045, 23.916], [0.031, 3.324, 18.147], [6.864, 10.294, 22.148], [8.339, 3.294, 23.535], [9.334, 6.818, 19.848], [5.53, 8.499, 20.31], [8.243, 8.589, 20.019], [1.614, 3.291, 22.149], [4.382, 8.543, 23.912], [6.861, 3.295, 22.152], [9.586, 3.303, 21.948], [4.382, 1.544, 23.913], [5.406, 3.425, 18.244], [5.749, 5.045, 22.443], [4.339, 10.296, 21.956], [2.922, 5.052, 20.15], [8.943, 0.785, 13.45], [1.614, 6.791, 22.152], [1.94, 1.539, 23.963], [9.634, 1.546, 23.901], [8.232, 10.056, 17.906], [0.501, 5.042, 22.434], [2.996, 1.317, 19.611], [7.194, 8.545, 23.964], [1.939, 5.039, 23.964], [0.246, 1.64, 20.246], [2.608, 3.43, 18.314], [5.446, 1.565, 20.263], [1.423, 1.725, 18.417], [0.504, 8.54, 22.432], [4.336, 6.796, 21.957], [5.453, 5.056, 20.263], [10.468, 5.338, 16.236], [3.991, 8.207, 14.342], [8.946, 4.186, 16.382], [8.165, 5.026, 20.01], [6.81, 8.549, 18.55], [0.504, 1.54, 22.431], [7.195, 1.543, 23.962], [0.251, 6.853, 18.406], [8.625, 3.346, 14.755], [9.454, 10.286, 19.758], [4.098, 3.28, 19.771], [1.94, 8.542, 23.963], [2.41, 8.731, 16.757], [6.863, 6.794, 22.153], [1.617, 10.292, 22.146], [1.478, 5.082, 18.642], [6.014, 3.591, 14.442], [5.44, 6.8, 18.328], [9.632, 5.046, 23.908], [9.278, 3.241, 19.818], [9.634, 8.543, 23.904], [8.34, 6.792, 23.536], [4.334, 3.3, 21.958], [9.587, 6.795, 21.947], [7.192, 5.044, 23.966], [3.085, 3.29, 23.542], [8.34, 10.293, 23.533], [5.751, 1.544, 22.441], [9.59, 10.295, 21.947], [3.086, 10.29, 23.539], [0.243, 8.536, 20.313], [6.688, 5.063, 18.575], [0.516, 10.286, 18.401], [4.079, 6.753, 19.858], [3.086, 6.79, 23.542], [5.752, 8.545, 22.441], [4.318, 10.306, 19.908], [8.008, 6.784, 18.186], [0.213, 5.011, 20.25], [1.508, 8.439, 18.52], [7.456, 3.515, 13.793], [3.034, 8.665, 19.784], [10.356, 6.714, 15.542], [6.691, 8.242, 16.446], [2.786, 6.621, 18.206], [5.756, 4.888, 15.268], [4.382, 7.565, 16.334], [10.426, 8.304, 12.041], [1.203, 7.199, 14.911], [4.454, 5.706, 15.22], [7.797, 1.121, 11.519], [7.14, 5.367, 16.278], [5.116, 1.585, 14.59], [5.401, 1.173, 12.513], [7.775, 7.012, 16.458], [6.72, 1.474, 18.102], [1.414, 8.565, 15.576], [7.978, 3.435, 18.039], [8.369, 9.771, 15.635], [8.258, 1.477, 19.765], [5.434, 10.107, 18.271], [2.113, 1.257, 16.63], [7.818, 3.554, 12.265], [0.61, 9.862, 15.296], [2.758, 6.465, 13.571], [0.816, 1.782, 14.464], [3.26, 9.352, 13.702]]}, "structure_after_r2SCAN": {"cell_angstrom": [10.5, 10.5, 29.0], "elements": "O Si O O Si Si O O O O O Si O Si O Si O O Si O O O O Si Si O Si O Si O Si O O O Si Si O O Si O O O Si O Si O Si Si Si O O O Si Si O O O Si O O O O O O O Si O O O O O O O O O Hf Hf O O O O O O O O Hf O O O O O O O Hf O O O O O O Hf Hf O O O O Hf O Hf Hf O O O Hf Hf O O O O Hf O O O Hf O Hf O O O Hf Hf Hf O Hf O Hf O Hf Hf Hf Hf O O Hf Be O Be O O Be Ho O O O Ho O Ho O Be Ho Be O Ho O O O O O Ho O Be", "tags": "100000110010011000101101101111001010101110010001001100001110001000001010212211122222122112221212211112211111122111121221112122222222221111221111111111111111111111111111111", "positions_angstrom": [[8.402, 9.354, 9.458], [5.124, 1.172, 6.056], [5.323, 3.706, 8.394], [8.865, 1.651, 5.759], [7.66, 2.62, 6.278], [10.136, 1.412, 6.729], [6.724, 0.827, 15.461], [3.779, 0.305, 10.318], [8.237, 4.099, 6.025], [4.528, 6.225, 8.4], [9.199, 7.44, 15.274], [8.641, 9.618, 7.886], [7.549, 8.554, 5.034], [1.086, 9.338, 11.61], [3.537, 2.605, 11.475], [0.167, 6.698, 8.42], [8.772, 8.165, 7.184], [3.753, 8.69, 8.861], [2.85, 9.962, 9.256], [9.89, 0.076, 7.607], [9.5, 4.053, 10.068], [3.167, 0.226, 13.969], [0.75, 8.021, 7.624], [9.626, 6.994, 11.355], [1.823, 0.562, 14.867], [2.434, 0.303, 7.92], [7.346, 8.563, 10.452], [8.064, 7.273, 11.124], [2.443, 3.702, 10.874], [3.288, 4.459, 9.745], [5.025, 7.752, 8.444], [9.002, 6.321, 5.216], [5.935, 1.815, 10.143], [10.246, 2.674, 7.758], [10.435, 1.444, 13.012], [6.013, 2.256, 8.591], [0.756, 0.337, 12.128], [3.163, 4.462, 6.997], [10.243, 2.707, 9.446], [2.201, 4.793, 12.035], [6.982, 9.627, 11.561], [3.552, 1.296, 5.676], [1.809, 5.321, 6.694], [2.37, 8.668, 12.345], [9.44, 5.14, 6.244], [1.423, 5.681, 8.247], [2.34, 0.419, 6.31], [9.31, 4.035, 11.686], [8.935, 7.883, 5.575], [7.305, 10.165, 7.161], [1.503, 9.498, 10.042], [10.311, 2.907, 12.318], [4.047, 4.688, 8.389], [1.264, 8.144, 6.075], [5.156, 1.198, 7.694], [0.493, 4.634, 5.974], [6.14, 7.965, 9.573], [4.583, 1.444, 11.118], [9.372, 1.503, 10.074], [9.471, 5.82, 7.721], [0.996, 1.225, 5.904], [10.416, 8.448, 5.171], [9.666, 5.574, 12.181], [2.024, 6.709, 5.828], [6.22, 2.295, 5.566], [6.49, 9.203, 6.113], [7.465, 2.416, 7.882], [5.609, 8.139, 6.969], [10.393, 6.922, 9.951], [2.268, 9.375, 5.787], [1.284, 2.874, 10.039], [5.518, 10.246, 5.378], [4.49, 5.102, 23.366], [0.036, 3.247, 17.569], [6.975, 10.351, 21.599], [8.45, 3.351, 22.986], [9.446, 6.874, 19.312], [5.648, 8.581, 19.783], [8.354, 8.641, 19.514], [1.725, 3.348, 21.6], [4.492, 8.6, 23.363], [6.972, 3.352, 21.603], [9.697, 3.36, 21.398], [4.493, 1.601, 23.364], [5.47, 3.474, 17.711], [5.86, 5.102, 21.893], [4.45, 10.353, 21.406], [3.027, 5.1, 19.567], [8.988, 0.74, 13.336], [1.725, 6.848, 21.602], [2.05, 1.596, 23.414], [9.745, 1.603, 23.352], [8.331, 10.105, 17.411], [0.611, 5.098, 21.885], [3.095, 1.406, 19.107], [7.304, 8.602, 23.414], [2.049, 5.096, 23.415], [0.361, 1.694, 19.718], [2.646, 3.497, 17.746], [5.567, 1.604, 19.71], [1.528, 1.776, 17.888], [0.614, 8.597, 21.883], [4.446, 6.853, 21.408], [5.544, 5.11, 19.745], [10.808, 5.29, 16.011], [4.239, 8.218, 13.85], [9.104, 4.273, 16.046], [8.266, 5.076, 19.517], [6.913, 8.6, 18.061], [0.615, 1.597, 21.882], [7.305, 1.6, 23.413], [0.324, 7.019, 17.854], [8.716, 3.294, 14.538], [9.565, 10.332, 19.219], [4.146, 3.351, 19.217], [2.05, 8.599, 23.414], [2.645, 8.826, 16.27], [6.974, 6.851, 21.604], [1.727, 10.348, 21.597], [1.511, 5.172, 17.929], [6.045, 3.543, 14.251], [5.53, 6.863, 17.827], [9.743, 5.103, 23.359], [9.37, 3.277, 19.3], [9.745, 8.599, 23.354], [8.451, 6.849, 22.987], [4.445, 3.356, 21.408], [9.697, 6.852, 21.398], [7.303, 5.101, 23.416], [3.195, 3.347, 22.992], [8.451, 10.349, 22.984], [5.862, 1.6, 21.892], [9.7, 10.352, 21.398], [3.197, 10.347, 22.99], [0.365, 8.613, 19.784], [6.766, 5.113, 18.095], [0.626, 10.354, 17.861], [4.142, 6.788, 19.323], [3.197, 6.847, 22.992], [5.863, 8.601, 21.892], [4.415, 10.373, 19.366], [8.097, 6.819, 17.71], [0.32, 5.062, 19.617], [1.638, 8.531, 17.992], [7.473, 3.435, 13.64], [3.143, 8.723, 19.275], [10.561, 6.678, 15.248], [6.824, 8.265, 15.944], [2.853, 6.693, 17.666], [5.816, 4.907, 14.939], [4.554, 7.647, 15.847], [10.346, 8.316, 11.995], [1.396, 7.154, 14.612], [4.523, 5.74, 14.843], [7.789, 1.081, 11.444], [7.211, 5.417, 15.847], [5.047, 1.602, 14.45], [5.451, 1.133, 12.444], [7.87, 7.003, 15.979], [6.831, 1.515, 17.639], [1.602, 8.562, 15.143], [8.037, 3.482, 17.585], [8.382, 9.775, 15.162], [8.364, 1.51, 19.268], [5.531, 10.145, 17.737], [2.454, 1.199, 16.216], [7.824, 3.475, 12.121], [0.752, 9.82, 14.931], [2.919, 6.45, 13.256], [0.896, 1.768, 14.285], [3.413, 9.326, 13.272]]}, "notes_on_the_results": {"known_limit": "Where our DFT code holds a lanthanide's 4f shell in the core, it uses pslibrary's PAW files with an added f projector. That projector was set by agreement with VASP, so a repeat in VASP isn't wholly independent. "}, "run_times": ["melt and quench of 2 cells with the learned potential PET-MAD, 64 runs (171 atoms): 2,297 to 5,352 s each on 4 vCPUs (AMD EPYC, Intel Xeon).", "r²SCAN relaxation in our DFT code, 128 runs (171 atoms): 134 to 730 s each on 16 vCPUs (AMD EPYC, Intel Xeon).", "HSE06 single point in our DFT code, 4 runs (171 atoms): 404 to 484 s each on 16 vCPUs (AMD EPYC)."]}